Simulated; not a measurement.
{"formula": "Pd5As", "space_group": "C2/m", "property": "Bader charges", "method": {"name": "r²SCAN, with Bader's analysis of the density", "program": "our DFT code", "known_error": "In our tests on over 100 crystals, our DFT code's and VASP's mean charges of an element differed by 0.01 e in the median, and by about 0.3 e at most, in perchlorates, where our DFT code's match a calculation with all the electrons."}, "notes": ["A Bader charge is not an oxidation state: in a salt it's usually smaller, and in an alloy it also counts how the atoms share the space.", "Our own script averages the atoms' charges, and gives any maximum of the density on a bond between two like atoms of a non-metal or metalloid to those atoms.", "Electrons between the atoms, as in an electride, count as an atom's unless the density has a maximum there.", "The remaining notes are on the crystal's structure and ground state.", "A measured crystal that otherwise matches it is reported with a distortion to a lower symmetry, which the calculated one lacks."], "values": {"mean_charges_e": {"Pd": -0.06, "As": 0.28}, "mean_basin_volumes_Å3": {"Pd": 15.4, "As": 13.7}}, "structure": {"cell": {"a": 5.556, "b": 7.755, "c": 8.515, "beta": 98.83}, "sites": [["Pd", "4g", 0, 0.1832, 0], ["Pd", "4i", 0.2568, 0, 0.5065], ["Pd", "4i", 0.3572, 0, 0.8522], ["Pd", "8j", 0.0372, 0.239, 0.6743], ["As", "4i", 0.2274, 0, 0.2137]], "relaxed_in": "r²SCAN", "starting_structure": "a calculated one from the Materials Project"}, "ground_state": {"method": "r²SCAN", "program": "our DFT code", "energy_above_hull_meV_per_atom": 0, "magnetic_order": "none"}, "run_times": {"this_property": ["Our DFT code, r²SCAN single point with Bader charges (12 atoms, 540 k-points): 28 s on 16 vCPUs (AMD EPYC)."]}}